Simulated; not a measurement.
{"formula": "Y6Ru2Ag", "space_group": "Immm", "property": "electric field gradients and quadrupole couplings", "method": {"name": "r²SCAN", "program": "dft", "known_error": "In our tests on 74 crystals, 83 quadrupole couplings of various elements lay typically 10% from the measured ones, and within 25% four times in five, though small ones can be far off."}, "notes": ["The gradients are for atoms at rest. Vzz is the tensor's principal value of largest size. A coupling is the size of eQVzz/h, for the isotope's tabulated quadrupole moment Q (Stone, IAEA, INDC(NDS)-0833, 2021). A site's number counts its element's sites in the structure's order."], "caution": "Some of these results are doubtful; see the notes after them.", "values": {"sites": {"Y1": {"Vzz_1e21_V_per_m2": 5.33, "asymmetry": 0.28}, "Y2": {"Vzz_1e21_V_per_m2": -0.79, "asymmetry": 0.9}, "Y3": {"Vzz_1e21_V_per_m2": -7.58, "asymmetry": 0.13}, "Ru1": {"Vzz_1e21_V_per_m2": -8.43, "asymmetry": 0.83, "Vzz_axis": "along b (towards a neighbouring Ag)", "isotope": "101Ru", "quadrupole_coupling_size_MHz": 93.8, "highest_NQR_line_MHz": 25.5}, "Ru2": {"Vzz_1e21_V_per_m2": -3.93, "asymmetry": 0.54, "Vzz_axis": "along b", "isotope": "101Ru", "quadrupole_coupling_size_MHz": 43.7, "highest_NQR_line_MHz": 12.5}, "Ag1": {"Vzz_1e21_V_per_m2": -2.07, "asymmetry": 0.56}, "Ag2": {"Vzz_1e21_V_per_m2": -5.87, "asymmetry": 0.8}}}, "structure": {"cell": {"a": 9.396, "b": 9.555, "c": 10.28}, "sites": [["Y", "8l", 0, 0.3042, 0.2412], ["Y", "8m", 0.1826, 0, 0.172], ["Y", "8n", 0.2798, 0.3197, 0], ["Ru", "4g", 0, 0.1774, 0], ["Ru", "4i", 0, 0, 0.3773], ["Ag", "2b", 0, 0.5, 0.5], ["Ag", "2d", 0.5, 0, 0.5]], "relaxed_in": "r²SCAN", "starting_structure": "a calculated one from the Alexandria database"}, "ground_state": {"method": "r²SCAN", "program": "dft", "energy_above_hull_meV_per_atom": 39, "magnetic_order": "none"}, "notes_on_the_results": {"notes": ["By Löwdin's projections, Ru1's d orbitals hold 7.66 electrons, and dxy + dx²−y² − (dxz + dyz)/2 − dz² is +0.11, with z along the axis of Vzz; Ru2's d orbitals hold 7.61 electrons, and dxy + dx²−y² − (dxz + dyz)/2 − dz² is +0.02, with z along the axis of Vzz. These counts move charge from anions to cations, so they compare only between sites with like neighbours, and to about 0.03 electron. A positive imbalance makes Vzz more positive, but uneven p orbitals, which aren't counted, often outweigh it.", "At Y1, Y2, Y3, Ag1 and Ag2, a coarser mesh of k-points may change the gradient by up to a quarter, or by 0.04 × 10²¹ V/m² where it is small.", "Where the asymmetry is near 1, Vzz's sign and axis say little."]}, "run_times": {"this_property": ["r²SCAN single point with electric field gradients, 2 runs (18 atoms): 18 s (192 k-points) and 38 s (500 k-points) on 16 vCPUs (Intel Xeon).", "r²SCAN single point (18 atoms, 192 k-points): 22 s on 16 vCPUs (AMD EPYC).", "Together these used 21 vCPU-minutes."]}}